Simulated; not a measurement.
{"series": "X• + HF → X–F + H (X is the site's own atom), at the dangling bond that H124 leaves in a stack of SiO₂ on Si(110), and in stacks of the same bonding, by the channel's share of Ge", "what_changes": "the channel's share of Ge", "about": "These values are gathered from the members' own records, and the series may have further members that aren't given here. A pair of members is compared in the methods that have both. The methods disagree on it if two put it in opposite orders, each by more than any stated margin, and it's otherwise too close to tell if one is within that margin. Signs are counted likewise. A percentage is null where the mean size is within the margin. Agreement between methods doesn't show that they're right.", "quantities": [{"quantity": "the barrier from the start, in eV", "methods_and_checks": ["Plane-wave PAW DFT, with waves that fade out about a cutoff of 510 eV and end at 561, the one k-point (¼, ¼, ¼) and 0.01 eV of Gaussian smearing. A learned potential proposed each route, and r²SCAN and HSE06 each relaxed its ends and its elastic band, unless a member's note says otherwise. The other hybrids are single points on HSE06's path, and the other functionals on r²SCAN's. Each member has its own lowest route, so the partner atoms can differ, as well as what the series changes. A route has a start and an end. Each is this route's own local minimum, with the reactants or the products side by side, and their lowest form can lie well under it. A site alone was relaxed once from the clean stack's structure, with no search for lower forms. Against 10 measured activation energies of H₂'s reaction with dangling bonds and of the H's loss, with zero-point terms, HSE06 was 0.35 eV off on average (16% of their size). That missed our marks, but beat predicting no change between like cases. The others' mean misses were: HISS 0.36 eV (17%), r²SCAN 0.39 eV (18%). At the Si and Ge of a channel, its barriers counted from H₂ in the gas were on average 0.33 eV too low (21%), and its energies to free an H atom 0.48 eV too high (18%). Some of the measured barriers count from H₂ dissolved in the oxide, which could move that first error by 0.1 eV (6%) either way. Those are all in Si, SiGe, SiC or SiO₂, and no other material's, passivant's or step's energy was checked."], "members": [{"member": "0%: a dangling bond on Si, backed by three Si (a centre of the Pb family), with Si", "note": "In HSE06 and r²SCAN the H that is given off ends bonded to Si11, and not as a free atom. In HSE06 and r²SCAN the program warned that an end may lie above its minimum, which would make the barrier from it too low. In HSE06 the path passes a well of at least 0.46 eV, so it is more than one step, and only one of its tops was climbed. In HSE06 the path dips at least 0.46 eV under its start on that side of the top, so the barrier from that dip is higher. In r²SCAN the path passes a well of at least 0.41 eV, so it is more than one step, and only one of its tops was climbed. In r²SCAN the path dips at least 0.41 eV under its start on that side of the top, so the barrier from that dip is higher.", "HSE06": 0.78, "HISS": 0.89, "LC-ωPBE": 0.86, "r²SCAN": 0.68, "r²SCAN+rVV10": 0.68, "RPBE": 0.6}, {"member": "25%: a dangling bond on Si, backed by three Si (a centre of the Pb family), with Si₀.₇₅Ge₀.₂₅", "note": "In HSE06 and r²SCAN the H that is given off ends bonded to Si19, and not as a free atom.", "HSE06": 1.01, "HISS": 1.16, "LC-ωPBE": 1.16, "r²SCAN": 0.94, "r²SCAN+rVV10": 0.94, "RPBE": 0.79}], "agreement": {"margin": 0.05, "all methods": {"on_each_member's_sign": {"agree": 2, "disagree": 0}, "on_each_pair's_order": {"agree": 1, "disagree": 0}}, "HISS against HSE06": {"on_each_member's_sign": {"agree": 2, "disagree": 0}, "on_each_pair's_order": {"agree": 1, "disagree": 0}, "mean_difference": 0.13, "mean_absolute_difference_as_percent_of_the_mean_size": 14.5, "mean_absolute_difference_in_changes_between_members_as_percent_of_their_mean_size": 17.4}, "LC-ωPBE against HSE06": {"on_each_member's_sign": {"agree": 2, "disagree": 0}, "on_each_pair's_order": {"agree": 1, "disagree": 0}, "mean_difference": 0.115, "mean_absolute_difference_as_percent_of_the_mean_size": 12.8, "mean_absolute_difference_in_changes_between_members_as_percent_of_their_mean_size": 30.4}, "r²SCAN against HSE06": {"on_each_member's_sign": {"agree": 2, "disagree": 0}, "on_each_pair's_order": {"agree": 1, "disagree": 0}, "mean_difference": -0.085, "mean_absolute_difference_as_percent_of_the_mean_size": 9.5, "mean_absolute_difference_in_changes_between_members_as_percent_of_their_mean_size": 13.0}, "r²SCAN+rVV10 against HSE06": {"on_each_member's_sign": {"agree": 2, "disagree": 0}, "on_each_pair's_order": {"agree": 1, "disagree": 0}, "mean_difference": -0.085, "mean_absolute_difference_as_percent_of_the_mean_size": 9.5, "mean_absolute_difference_in_changes_between_members_as_percent_of_their_mean_size": 13.0}, "RPBE against HSE06": {"on_each_member's_sign": {"agree": 2, "disagree": 0}, "on_each_pair's_order": {"agree": 1, "disagree": 0}, "mean_difference": -0.2, "mean_absolute_difference_as_percent_of_the_mean_size": 22.3, "mean_absolute_difference_in_changes_between_members_as_percent_of_their_mean_size": 17.4}}}, {"quantity": "the reverse barrier, in eV", "methods_and_checks": ["Plane-wave PAW DFT, with waves that fade out about a cutoff of 510 eV and end at 561, the one k-point (¼, ¼, ¼) and 0.01 eV of Gaussian smearing. A learned potential proposed each route, and r²SCAN and HSE06 each relaxed its ends and its elastic band, unless a member's note says otherwise. The other hybrids are single points on HSE06's path, and the other functionals on r²SCAN's. Each member has its own lowest route, so the partner atoms can differ, as well as what the series changes. A route has a start and an end. Each is this route's own local minimum, with the reactants or the products side by side, and their lowest form can lie well under it. A site alone was relaxed once from the clean stack's structure, with no search for lower forms. Against 10 measured activation energies of H₂'s reaction with dangling bonds and of the H's loss, with zero-point terms, HSE06 was 0.35 eV off on average (16% of their size). That missed our marks, but beat predicting no change between like cases. The others' mean misses were: HISS 0.36 eV (17%), r²SCAN 0.39 eV (18%). At the Si and Ge of a channel, its barriers counted from H₂ in the gas were on average 0.33 eV too low (21%), and its energies to free an H atom 0.48 eV too high (18%). Some of the measured barriers count from H₂ dissolved in the oxide, which could move that first error by 0.1 eV (6%) either way. Those are all in Si, SiGe, SiC or SiO₂, and no other material's, passivant's or step's energy was checked."], "members": [{"member": "0%: a dangling bond on Si, backed by three Si (a centre of the Pb family), with Si", "note": "In HSE06 and r²SCAN the H that is given off ends bonded to Si11, and not as a free atom. In HSE06 and r²SCAN the program warned that an end may lie above its minimum, which would make the barrier from it too low. In HSE06 the path passes a well of at least 0.46 eV, so it is more than one step, and only one of its tops was climbed. In HSE06 the path dips at least 0.46 eV under its start on that side of the top, so the barrier from that dip is higher. In r²SCAN the path passes a well of at least 0.41 eV, so it is more than one step, and only one of its tops was climbed. In r²SCAN the path dips at least 0.41 eV under its start on that side of the top, so the barrier from that dip is higher.", "HSE06": 1.01, "HISS": 1.13, "LC-ωPBE": 1.14, "r²SCAN": 1.04, "r²SCAN+rVV10": 1.03, "RPBE": 0.93}, {"member": "25%: a dangling bond on Si, backed by three Si (a centre of the Pb family), with Si₀.₇₅Ge₀.₂₅", "note": "In HSE06 and r²SCAN the H that is given off ends bonded to Si19, and not as a free atom.", "HSE06": 1.19, "HISS": 1.28, "LC-ωPBE": 1.25, "r²SCAN": 1.23, "r²SCAN+rVV10": 1.21, "RPBE": 1.13}], "agreement": {"margin": 0.05, "all methods": {"on_each_member's_sign": {"agree": 2, "disagree": 0}, "on_each_pair's_order": {"agree": 1, "disagree": 0}}, "HISS against HSE06": {"on_each_member's_sign": {"agree": 2, "disagree": 0}, "on_each_pair's_order": {"agree": 1, "disagree": 0}, "mean_difference": 0.105, "mean_absolute_difference_as_percent_of_the_mean_size": 9.5, "mean_absolute_difference_in_changes_between_members_as_percent_of_their_mean_size": 16.7}, "LC-ωPBE against HSE06": {"on_each_member's_sign": {"agree": 2, "disagree": 0}, "on_each_pair's_order": {"agree": 1, "disagree": 0}, "mean_difference": 0.095, "mean_absolute_difference_as_percent_of_the_mean_size": 8.6, "mean_absolute_difference_in_changes_between_members_as_percent_of_their_mean_size": 38.9}, "r²SCAN against HSE06": {"on_each_member's_sign": {"agree": 2, "disagree": 0}, "on_each_pair's_order": {"agree": 1, "disagree": 0}, "mean_difference": 0.035, "mean_absolute_difference_as_percent_of_the_mean_size": 3.2, "mean_absolute_difference_in_changes_between_members_as_percent_of_their_mean_size": 5.6}, "r²SCAN+rVV10 against HSE06": {"on_each_member's_sign": {"agree": 2, "disagree": 0}, "on_each_pair's_order": {"agree": 1, "disagree": 0}, "mean_difference": 0.02, "mean_absolute_difference_as_percent_of_the_mean_size": 1.8, "mean_absolute_difference_in_changes_between_members_as_percent_of_their_mean_size": 0.0}, "RPBE against HSE06": {"on_each_member's_sign": {"agree": 2, "disagree": 0}, "on_each_pair's_order": {"agree": 1, "disagree": 0}, "mean_difference": -0.07, "mean_absolute_difference_as_percent_of_the_mean_size": 6.4, "mean_absolute_difference_in_changes_between_members_as_percent_of_their_mean_size": 11.1}}}, {"quantity": "the reaction energy, in eV", "methods_and_checks": ["Plane-wave PAW DFT, with waves that fade out about a cutoff of 510 eV and end at 561, the one k-point (¼, ¼, ¼) and 0.01 eV of Gaussian smearing. A learned potential proposed each route, and r²SCAN and HSE06 each relaxed its ends and its elastic band, unless a member's note says otherwise. The other hybrids are single points on HSE06's path, and the other functionals on r²SCAN's. Each member has its own lowest route, so the partner atoms can differ, as well as what the series changes. A route has a start and an end. Each is this route's own local minimum, with the reactants or the products side by side, and their lowest form can lie well under it. A site alone was relaxed once from the clean stack's structure, with no search for lower forms. Against 10 measured activation energies of H₂'s reaction with dangling bonds and of the H's loss, with zero-point terms, HSE06 was 0.35 eV off on average (16% of their size). That missed our marks, but beat predicting no change between like cases. The others' mean misses were: HISS 0.36 eV (17%), r²SCAN 0.39 eV (18%). At the Si and Ge of a channel, its barriers counted from H₂ in the gas were on average 0.33 eV too low (21%), and its energies to free an H atom 0.48 eV too high (18%). Some of the measured barriers count from H₂ dissolved in the oxide, which could move that first error by 0.1 eV (6%) either way. Those are all in Si, SiGe, SiC or SiO₂, and no other material's, passivant's or step's energy was checked."], "members": [{"member": "0%: a dangling bond on Si, backed by three Si (a centre of the Pb family), with Si", "note": "In HSE06 and r²SCAN the H that is given off ends bonded to Si11, and not as a free atom. In HSE06 and r²SCAN the program warned that an end may lie above its minimum, which would make the barrier from it too low. In HSE06 the path passes a well of at least 0.46 eV, so it is more than one step, and only one of its tops was climbed. In HSE06 the path dips at least 0.46 eV under its start on that side of the top, so the barrier from that dip is higher. In r²SCAN the path passes a well of at least 0.41 eV, so it is more than one step, and only one of its tops was climbed. In r²SCAN the path dips at least 0.41 eV under its start on that side of the top, so the barrier from that dip is higher.", "HSE06": -0.23, "HISS": -0.24, "LC-ωPBE": -0.28, "r²SCAN": -0.36, "r²SCAN+rVV10": -0.36, "RPBE": -0.33}, {"member": "25%: a dangling bond on Si, backed by three Si (a centre of the Pb family), with Si₀.₇₅Ge₀.₂₅", "note": "In HSE06 and r²SCAN the H that is given off ends bonded to Si19, and not as a free atom.", "HSE06": -0.18, "HISS": -0.12, "LC-ωPBE": -0.08, "r²SCAN": -0.29, "r²SCAN+rVV10": -0.27, "RPBE": -0.34}], "agreement": {"margin": 0.05, "all methods": {"on_each_member's_sign": {"agree": 2, "disagree": 0}, "on_each_pair's_order": {"agree": 0, "disagree": 0, "too_close_to_tell": 1}}, "HISS against HSE06": {"on_each_member's_sign": {"agree": 2, "disagree": 0}, "on_each_pair's_order": {"agree": 0, "disagree": 0, "too_close_to_tell": 1}, "mean_difference": 0.025, "mean_absolute_difference_as_percent_of_the_mean_size": 17.1, "mean_absolute_difference_in_changes_between_members_as_percent_of_their_mean_size": 140.0}, "LC-ωPBE against HSE06": {"on_each_member's_sign": {"agree": 2, "disagree": 0}, "on_each_pair's_order": {"agree": 0, "disagree": 0, "too_close_to_tell": 1}, "mean_difference": 0.025, "mean_absolute_difference_as_percent_of_the_mean_size": 36.6, "mean_absolute_difference_in_changes_between_members_as_percent_of_their_mean_size": 300.0}, "r²SCAN against HSE06": {"on_each_member's_sign": {"agree": 2, "disagree": 0}, "on_each_pair's_order": {"agree": 0, "disagree": 0, "too_close_to_tell": 1}, "mean_difference": -0.12, "mean_absolute_difference_as_percent_of_the_mean_size": 58.5, "mean_absolute_difference_in_changes_between_members_as_percent_of_their_mean_size": 40.0}, "r²SCAN+rVV10 against HSE06": {"on_each_member's_sign": {"agree": 2, "disagree": 0}, "on_each_pair's_order": {"agree": 0, "disagree": 0, "too_close_to_tell": 1}, "mean_difference": -0.11, "mean_absolute_difference_as_percent_of_the_mean_size": 53.7, "mean_absolute_difference_in_changes_between_members_as_percent_of_their_mean_size": 80.0}, "RPBE against HSE06": {"on_each_member's_sign": {"agree": 2, "disagree": 0}, "on_each_pair's_order": {"agree": 0, "disagree": 0, "too_close_to_tell": 1}, "mean_difference": -0.13, "mean_absolute_difference_as_percent_of_the_mean_size": 63.4, "mean_absolute_difference_in_changes_between_members_as_percent_of_their_mean_size": 120.0}}}, {"quantity": "the top's height over the separated reactants, with the site neutral, any molecule in the gas and any carrier at the band edge of the material that each member names, in eV", "methods_and_checks": ["Plane-wave PAW DFT, with waves that fade out about a cutoff of 510 eV and end at 561, the one k-point (¼, ¼, ¼) and 0.01 eV of Gaussian smearing. A learned potential proposed each route, and r²SCAN and HSE06 each relaxed its ends and its elastic band, unless a member's note says otherwise. The other hybrids are single points on HSE06's path, and the other functionals on r²SCAN's. Each member has its own lowest route, so the partner atoms can differ, as well as what the series changes. A route has a start and an end. Each is this route's own local minimum, with the reactants or the products side by side, and their lowest form can lie well under it. A site alone was relaxed once from the clean stack's structure, with no search for lower forms. Against 10 measured activation energies of H₂'s reaction with dangling bonds and of the H's loss, with zero-point terms, HSE06 was 0.35 eV off on average (16% of their size). That missed our marks, but beat predicting no change between like cases. The others' mean misses were: HISS 0.36 eV (17%), r²SCAN 0.39 eV (18%). At the Si and Ge of a channel, its barriers counted from H₂ in the gas were on average 0.33 eV too low (21%), and its energies to free an H atom 0.48 eV too high (18%). Some of the measured barriers count from H₂ dissolved in the oxide, which could move that first error by 0.1 eV (6%) either way. Those are all in Si, SiGe, SiC or SiO₂, and no other material's, passivant's or step's energy was checked."], "members": [{"member": "0%: a dangling bond on Si, backed by three Si (a centre of the Pb family), with Si", "note": "In HSE06 and r²SCAN the H that is given off ends bonded to Si11, and not as a free atom. In HSE06 and r²SCAN the program warned that an end may lie above its minimum, which would make the barrier from it too low. In HSE06 the path passes a well of at least 0.46 eV, so it is more than one step, and only one of its tops was climbed. In HSE06 the path dips at least 0.46 eV under its start on that side of the top, so the barrier from that dip is higher. In r²SCAN the path passes a well of at least 0.41 eV, so it is more than one step, and only one of its tops was climbed. In r²SCAN the path dips at least 0.41 eV under its start on that side of the top, so the barrier from that dip is higher.", "HSE06": 1.23, "HISS": 1.32, "LC-ωPBE": 1.36, "r²SCAN": 0.95, "r²SCAN+rVV10": 0.79, "RPBE": 1.48}, {"member": "25%: a dangling bond on Si, backed by three Si (a centre of the Pb family), with Si₀.₇₅Ge₀.₂₅", "note": "In HSE06 and r²SCAN the H that is given off ends bonded to Si19, and not as a free atom.", "HSE06": 1.46, "HISS": 1.57, "LC-ωPBE": 1.62, "r²SCAN": 1.2, "r²SCAN+rVV10": 1.04, "RPBE": 1.68}], "agreement": {"margin": 0.05, "all methods": {"on_each_member's_sign": {"agree": 2, "disagree": 0}, "on_each_pair's_order": {"agree": 1, "disagree": 0}}, "HISS against HSE06": {"on_each_member's_sign": {"agree": 2, "disagree": 0}, "on_each_pair's_order": {"agree": 1, "disagree": 0}, "mean_difference": 0.1, "mean_absolute_difference_as_percent_of_the_mean_size": 7.4, "mean_absolute_difference_in_changes_between_members_as_percent_of_their_mean_size": 8.7}, "LC-ωPBE against HSE06": {"on_each_member's_sign": {"agree": 2, "disagree": 0}, "on_each_pair's_order": {"agree": 1, "disagree": 0}, "mean_difference": 0.145, "mean_absolute_difference_as_percent_of_the_mean_size": 10.8, "mean_absolute_difference_in_changes_between_members_as_percent_of_their_mean_size": 13.0}, "r²SCAN against HSE06": {"on_each_member's_sign": {"agree": 2, "disagree": 0}, "on_each_pair's_order": {"agree": 1, "disagree": 0}, "mean_difference": -0.27, "mean_absolute_difference_as_percent_of_the_mean_size": 20.1, "mean_absolute_difference_in_changes_between_members_as_percent_of_their_mean_size": 8.7}, "r²SCAN+rVV10 against HSE06": {"on_each_member's_sign": {"agree": 2, "disagree": 0}, "on_each_pair's_order": {"agree": 1, "disagree": 0}, "mean_difference": -0.43, "mean_absolute_difference_as_percent_of_the_mean_size": 32.0, "mean_absolute_difference_in_changes_between_members_as_percent_of_their_mean_size": 8.7}, "RPBE against HSE06": {"on_each_member's_sign": {"agree": 2, "disagree": 0}, "on_each_pair's_order": {"agree": 1, "disagree": 0}, "mean_difference": 0.235, "mean_absolute_difference_as_percent_of_the_mean_size": 17.5, "mean_absolute_difference_in_changes_between_members_as_percent_of_their_mean_size": 13.0}}}, {"quantity": "the reaction energy between the separated reactants and products, in eV", "methods_and_checks": ["Plane-wave PAW DFT, with waves that fade out about a cutoff of 510 eV and end at 561, the one k-point (¼, ¼, ¼) and 0.01 eV of Gaussian smearing. A learned potential proposed each route, and r²SCAN and HSE06 each relaxed its ends and its elastic band, unless a member's note says otherwise. The other hybrids are single points on HSE06's path, and the other functionals on r²SCAN's. Each member has its own lowest route, so the partner atoms can differ, as well as what the series changes. A route has a start and an end. Each is this route's own local minimum, with the reactants or the products side by side, and their lowest form can lie well under it. A site alone was relaxed once from the clean stack's structure, with no search for lower forms. Against 10 measured activation energies of H₂'s reaction with dangling bonds and of the H's loss, with zero-point terms, HSE06 was 0.35 eV off on average (16% of their size). That missed our marks, but beat predicting no change between like cases. The others' mean misses were: HISS 0.36 eV (17%), r²SCAN 0.39 eV (18%). At the Si and Ge of a channel, its barriers counted from H₂ in the gas were on average 0.33 eV too low (21%), and its energies to free an H atom 0.48 eV too high (18%). Some of the measured barriers count from H₂ dissolved in the oxide, which could move that first error by 0.1 eV (6%) either way. Those are all in Si, SiGe, SiC or SiO₂, and no other material's, passivant's or step's energy was checked."], "members": [{"member": "0%: a dangling bond on Si, backed by three Si (a centre of the Pb family), with Si", "note": "In HSE06 and r²SCAN the H that is given off ends bonded to Si11, and not as a free atom. In HSE06 and r²SCAN the program warned that an end may lie above its minimum, which would make the barrier from it too low. In HSE06 the path passes a well of at least 0.46 eV, so it is more than one step, and only one of its tops was climbed. In HSE06 the path dips at least 0.46 eV under its start on that side of the top, so the barrier from that dip is higher. In r²SCAN the path passes a well of at least 0.41 eV, so it is more than one step, and only one of its tops was climbed. In r²SCAN the path dips at least 0.41 eV under its start on that side of the top, so the barrier from that dip is higher.", "HSE06": 0.6, "HISS": 0.49, "LC-ωPBE": 0.46, "r²SCAN": 0.49, "r²SCAN+rVV10": 0.4, "RPBE": 0.92}, {"member": "25%: a dangling bond on Si, backed by three Si (a centre of the Pb family), with Si₀.₇₅Ge₀.₂₅", "note": "In HSE06 and r²SCAN the H that is given off ends bonded to Si19, and not as a free atom.", "HSE06": 0.6, "HISS": 0.48, "LC-ωPBE": 0.44, "r²SCAN": 0.5, "r²SCAN+rVV10": 0.41, "RPBE": 0.92}], "agreement": {"margin": 0.05, "all methods": {"on_each_member's_sign": {"agree": 2, "disagree": 0}, "on_each_pair's_order": {"agree": 0, "disagree": 0, "too_close_to_tell": 1}}, "HISS against HSE06": {"on_each_member's_sign": {"agree": 2, "disagree": 0}, "on_each_pair's_order": {"agree": 0, "disagree": 0, "too_close_to_tell": 1}, "mean_difference": -0.115, "mean_absolute_difference_as_percent_of_the_mean_size": 19.2, "mean_absolute_difference_in_changes_between_members_as_percent_of_their_mean_size": null}, "LC-ωPBE against HSE06": {"on_each_member's_sign": {"agree": 2, "disagree": 0}, "on_each_pair's_order": {"agree": 0, "disagree": 0, "too_close_to_tell": 1}, "mean_difference": -0.15, "mean_absolute_difference_as_percent_of_the_mean_size": 25.0, "mean_absolute_difference_in_changes_between_members_as_percent_of_their_mean_size": null}, "r²SCAN against HSE06": {"on_each_member's_sign": {"agree": 2, "disagree": 0}, "on_each_pair's_order": {"agree": 0, "disagree": 0, "too_close_to_tell": 1}, "mean_difference": -0.105, "mean_absolute_difference_as_percent_of_the_mean_size": 17.5, "mean_absolute_difference_in_changes_between_members_as_percent_of_their_mean_size": null}, "r²SCAN+rVV10 against HSE06": {"on_each_member's_sign": {"agree": 2, "disagree": 0}, "on_each_pair's_order": {"agree": 0, "disagree": 0, "too_close_to_tell": 1}, "mean_difference": -0.195, "mean_absolute_difference_as_percent_of_the_mean_size": 32.5, "mean_absolute_difference_in_changes_between_members_as_percent_of_their_mean_size": null}, "RPBE against HSE06": {"on_each_member's_sign": {"agree": 2, "disagree": 0}, "on_each_pair's_order": {"agree": 0, "disagree": 0, "too_close_to_tell": 1}, "mean_difference": 0.32, "mean_absolute_difference_as_percent_of_the_mean_size": 53.3, "mean_absolute_difference_in_changes_between_members_as_percent_of_their_mean_size": null}}}]}